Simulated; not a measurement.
{"formula": "AgSbS2", "space_group": "C2/c", "property": "Pockels effect", "method": {"name": "the symmetry of the structure as r²SCAN relaxed it, within 0.03 Å", "program": "dft", "known_error": "It is exact for that structure, but the relaxation can lose a weak distortion, and can't find one that the starting structure's symmetry forbids."}, "notes": ["The values leave out spin–orbit coupling.", "The remaining notes are on the crystal's structure and ground state.", "r²SCAN puts Cu's and Ag's filled d levels too high, so such a compound's gap is typically 0.6 to 1.1 eV too narrow, and can close."], "caution": "The crystal's structure or ground state is in some doubt; see the notes after the results.", "structure": {"cell": {"a": 12.797, "b": 4.626, "c": 13.273, "beta": 98.65}, "sites": [["Ag", "4a", 0, 0, 0], ["Ag", "4e", 0, 0.4914, 0.25], ["Sb", "8f", 0.2452, 0.0246, 0.8723], ["S", "8f", 0.1088, 0.3074, 0.4142], ["S", "8f", 0.1439, 0.1524, 0.699]], "relaxed_in": "r²SCAN", "starting_structure": "a calculated one from the Materials Project"}, "values": {"largest_r_pm_per_V": 0.0, "largest_n3r_pm_per_V": 0.0, "largest_n3r_over_the_permittivity_along_the_field_pm_per_V": 0.0}, "ground_state": {"method": "r²SCAN", "program": "dft", "energy_above_hull_meV_per_atom": 0, "magnetic_order": "none"}, "notes_on_the_results": {"notes": ["It is zero, since the crystal has an inversion centre.", "The remaining notes are on the crystal's structure and ground state.", "The crystal's relaxation began in space group Cc with 16 atoms in the primitive cell, and ended within 0.03 Å of the higher symmetry of space group C2/c.", "Learned potentials relaxed some other structures of this formula and put them higher, and DFT didn't calculate them, so one may still be lower."]}}